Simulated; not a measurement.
{"formula": "CaIrO3", "space_group": "P6_322", "property": "relaxed structure and formation energy", "method": {"name": "r²SCAN", "program": "our DFT code", "known_error": "On oxides and halides in our tests, it missed measured formation enthalpies by 0.07 eV per atom and volumes by 1% on average. Its competing phases and elements may have used any of our builds. Put on one zero, their energies agreed within 0.13 meV per atom in nine of ten, but about one magnetic run in fifty ended in another state."}, "notes": ["A learned potential took the relaxation's first steps, and DFT finished it. No distortion of lower symmetry was looked for, except any that an order of spins or orbitals brings, so the crystal may be unstable against one.", "The values with spin–orbit coupling rest on a further run, with no atom moved and the spins started along c. All the others leave it out. In our tests on six compounds, our DFT code and VASP differed by 0.01 eV per atom on average in the coupling's effect on the formation energy.", "The hull is built from a list of measured and predicted phases of these elements, in the same method. Most of those were relaxed by a learned potential and then loosely by DFT, which in a few left the potential's cell as it was.", "In our tests the cohesive energies of 22 transition metals missed by 0.4 eV per atom on average, and a compound carries its elements' errors in proportion.", "The states at the Fermi level are averaged over about 0.1 eV.", "The formation energy is relative to fcc Ca, fcc Ir and O₂ molecules.", "Without a U, r²SCAN can turn an insulating oxide or halide with moments into a metal.", "r²SCAN can give a metal moments that are too large, or that the real one lacks, and can choose the wrong order."], "caution": "Some of these results are doubtful; see the notes after them.", "values": {"formation_energy_eV_per_atom": -1.816, "energy_above_hull_meV_per_atom": 84, "cohesive_energy_eV_per_atom": 5.36, "band_gap_eV": 0.0, "states_at_fermi_level_per_eV_per_atom": 0.43, "unenhanced_sommerfeld_coefficient_mJ_per_K2_per_mol_of_atoms": 1.01, "density_g_per_cm3": 6.89, "volume_Å3_per_atom": 13.52, "magnetic_order": "ferromagnetic", "kind_of_order_is_decided_in_this_method": false, "net_moment_μB_per_formula_unit": 0.49, "formation_energy_with_spin_orbit_eV_per_atom": -1.838, "band_gap_with_spin_orbit_eV": 0.0, "dimensions_of_bonding": 3, "is_polar": false, "nearest_neighbours_Å": {"Ir–O": 2.02, "Ca–O": 2.37}, "neighbours": {"Ca": "6 O at 2.37 Å [CaO₆ octahedron, angles 79 to 96°]", "Ir": "6 O at 2.02 Å [IrO₆ octahedron, angles 83 to 97°]", "O": "2 Ir at 2.02 Å (80° apart) and 2 Ca at 2.37 Å"}, "shortest_distances_of_other_pairs_Å": {"Ir–Ir": 2.59, "Ca–Ir": 3.17}, "lowest_mixture_of_other_formulas": [{"formula": "Ca5Ir3O12", "space_group": "P-62m", "share_of_atoms": 0.8, "formation_energy_eV_per_atom": -2.159, "structure_is_from": "OQMD"}, {"formula": "IrO2", "space_group": "P4_2/mnm", "share_of_atoms": 0.18, "formation_energy_eV_per_atom": -0.949, "structure_is_from": "the Materials Project"}, {"formula": "Ir", "share_of_atoms": 0.02}], "energy_above_that_mixture_meV_per_atom": 82}, "measured": ["Measured on CaIrO3 (post-perovskite, Cmcm): band gap 0.34 eV (resistivity).", "Measured on CaIrO3 (Cmcm): saturation moment per atom 0.008 μB (polycrystal, 5 K, SQUID magnetometry).", "Measured on CaIrO3 (Cmcm): volume 11.31 Å³/atom (205 K, diffraction).", "Measured on CaIrO3 (Cmcm): volume 11.34 Å³/atom (298 K, diffraction)."], "structure": {"cell": {"a": 5.49, "c": 5.179}, "sites": [["Ca", "2c", "1/3", "2/3", 0.25], ["Ir", "2b", 0, 0, 0.25], ["O", "6g", 0.7167, 0, 0]], "relaxed_in": "r²SCAN", "before_relaxation": {"source": "a calculated one from the Alexandria database", "space_group": "P6_322", "cell": {"a": 5.567, "c": 5.199}, "sites": [["Ca", "2c", "1/3", "2/3", 0.25], ["Ir", "2b", 0, 0, 0.25], ["O", "6g", 0.7155, 0, 0]]}}, "notes_on_the_results": {"notes": ["Through its 6 O, Ca shares edges with 3 Ir, and corners with 6 Ca (Ca–O–Ca 120°) and 6 Ir. Through its 6 O, Ir shares faces with 2 Ir, edges with 3 Ca, and corners with 6 Ca.", "The crystal lies 84 meV per atom above another structure of this formula, a measured one (COD 9010357) in space group Cmcm. That structure has a formation energy of −1.900 eV per atom and 11.3 Å³ per atom, and is listed with 10 atoms in its primitive cell. On its own mesh of k-points, that structure's gap is zero in r²SCAN (a full calculation may find another magnetic order, and a gap that differs by about 1 eV).", "The magnetic order is undecided, since the lowest states are too close to rank with confidence.", "The Ir ions lie on a symmetry axis and, by a rough count from the net moment, may have their d level partly filled, and no run started from a Jahn–Teller distortion that alternates from ion to ion. So r²SCAN could have missed a gap that needs such a distortion, or an order of the orbitals or charges.", "Its states at the Fermi level have no value with spin–orbit coupling, since the ground state and the further runs with it and without it don't all have the same net moment, which may or may not be the coupling's doing.", "The moments vanish in a run with spin–orbit coupling, so the magnetic order that is given may exist only without it."]}, "run_times": {"relaxation_and_ground_state": ["The learned potential PET-MAD, first guess at the structure, which DFT may not use (10 atoms): 14 s on 4 vCPUs (AMD EPYC).", "Our DFT code, r²SCAN single point, 11 runs (10 atoms): from 8 s (252 k-points, light settings) to 37 s (810 k-points, spin-polarised) on 4 vCPUs (AMD EPYC), summing to 3.1 min.", "Our DFT code, r²SCAN single point, 4 runs (20 atoms, spin-polarised, light settings): from 8 s to 20 s (both of those: 144 k-points) on 16 vCPUs (AMD EPYC), summing to 57 s.", "Our DFT code, r²SCAN relaxation, 3 runs (10 atoms): from 12 s (810 k-points, 5 steps) to 16 s (810 k-points, spin-polarised, 5 steps) on 16 vCPUs (AMD EPYC), summing to 43 s.", "Our DFT code, r²SCAN single point with band energies (10 atoms, 810 k-points, bands at 147 k-points, spin-polarised): 25 s on 16 vCPUs (AMD EPYC).", "Our DFT code, r²SCAN single point with density of states (10 atoms, 162 k-points, 1,296-point k-mesh for the density of states, spin-polarised): 16 s on 16 vCPUs (AMD EPYC).", "Our DFT code, r²SCAN+SOC single point with density of states, 2 runs (10 atoms, 162 k-points, 1,296-point k-mesh for the density of states): 1.7 to 3.7 min each on 16 vCPUs (AMD EPYC).", "Our DFT code, r²SCAN+SOC single point with density of states (10 atoms, 162 k-points, 1,296-point k-mesh for the density of states): 40 s on 16 vCPUs (AMD EPYC).", "Together these used 2.5 vCPU-hours."]}}